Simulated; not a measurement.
{"formula": "Ru2ZrSi", "space_group": "Fm-3m", "property": "Mössbauer parameters", "of": {"nucleus": "99Ru"}, "method": {"name": "r²SCAN", "program": "dft", "known_error": "In our tests its isomer shifts missed 11 measured ones by 0.06 mm/s on average, of a range of 1.9."}, "notes": ["The parameters are for atoms at rest. Velocities are for the γ ray of 89.4 keV.", "The isomer shift is against Ru metal, from the density at the nucleus by a straight line that is fitted to the measured shifts of 11 sites. Four of those are complex ions, which we calculated in salts of our own choice.", "The remaining notes are on the crystal's structure and ground state.", "In an intermetallic compound, boride, carbide or silicide of a transition metal, the gap in r²SCAN can be too wide as well as too narrow."], "values": {"sites": {"Ru": {"isomer_shift_mm_per_s": -0.49, "quadrupole_coupling_mm_per_s": 0}}}, "structure": {"cell": {"a": 6.176}, "sites": [["Ru", "8c", 0.25, 0.25, 0.25], ["Zr", "4a", 0, 0, 0], ["Si", "4b", 0.5, 0.5, 0.5]], "relaxed_in": "r²SCAN", "starting_structure": "a calculated one from the Materials Project"}, "ground_state": {"method": "r²SCAN", "program": "dft", "energy_above_hull_meV_per_atom": 0, "magnetic_order": "none"}, "notes_on_the_results": {"notes": ["By Löwdin's projections, Ru's d orbitals hold 7.50 electrons. These counts move charge from anions to cations, so they compare only between sites with like neighbours, and to about 0.03 electron."]}, "run_times": {"this_property": ["r²SCAN single point with electric field gradients (4 atoms, 9×9×9 k-mesh): 4 s on 4 vCPUs (AMD EPYC).", "r²SCAN single point (4 atoms, 9×9×9 k-mesh): 3 s on 4 vCPUs (AMD EPYC).", "Together these used 28 vCPU-seconds."]}}